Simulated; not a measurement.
{"film": "amorphous In–Ga oxide (In:Ga = 1:5)", "defect": "an oxygen vacancy", "method": "Plane-wave PAW DFT in VASP 6.6.1, with the potentials In_d, Ga_d_GW, Zn, O and H, at 450 eV, in a periodic amorphous cell of about 72 metal atoms, made self-consistent at the one k-point (¼, ¼, ¼). Each run begins with a rough one in PBEsol, which in a charged cell gives a BRMIX warning, as it starts from neutral atoms. Every run is a single point at a structure that r²SCAN relaxed in our DFT code, in a cell that a learned potential had quenched. A defect's structure is a minimum from a search about one site. It needn't be the lowest there, nor its charge the stable one. The cell has one defect for about 100 O, and a uniform background cancels any charge. Its O are matched to the perfect film's by the least movement, which also names any vacant site, and a distance from the defect is from the nearest of that site and its H. r²SCAN and LAK are meta-GGAs, and HSE06 is a screened hybrid. A shift is a core electron's binding energy, as XPS sees it, less its element's mean in the perfect cell. An initial-state shift has no hole, and is that of the depth of r²SCAN's 1s level, for the metals too. A shift with the hole comes from the cost in total energy of taking an electron from one atom's O 1s, In 3d, Ga 2p or Zn 2p shell and out of the cell, while the valence electrons relax, without spin, and the atoms and the other core electrons are held. That cost less the 1s level's depth is set against its mean over eight O, or two atoms of that metal, drawn at random from the perfect cell, and the difference is added to the initial-state shift. A defect's cell is aligned with the perfect one on the levels of the half of the atoms that lie furthest from the defect. The atoms described are any hydroxyl's O, the nearest metal to any H on metal and, where electrons are trapped, the nearby metal or pair of metals whose spheres gain most s electrons in r²SCAN. Beside an H, those must also match the metals that hold the electrons in our DFT code. If that leaves no O or no metal, the most changed one is added, which is that within 4 Å whose 1s level the defect moves most, up or down. In, Ga and Zn count as bonded to O within 2.65, 2.35 and 2.5 Å, and to H within 2.45, 2.2 and 2.25, and H to O within 1.3.", "film's_making": "The film is modelled by 8 cubic, periodic and stoichiometric cells of 180 atoms, with no surface and no hydrogen of their own. A learned potential cooled each from a melt, at 10 K/ps from 1,900 to 700 K, at no pressure. r²SCAN relaxed the cells to zero pressure, though a cube keeps a shear stress of about 1 GPa, and aged them: it put a vacancy (neutral, and +2) or a proton at each O, or a hydride beside each metal atom, relaxed, undid that and relaxed again, and kept any form that was over 0.04 eV lower with no O–O or metal–metal bond. A wider search can still find lower ones. A sputtered or ALD film isn't made so, and its structure may differ.", "known_errors": "An initial-state shift can have the wrong sign beside a defect: in our first 450 or so defects, r²SCAN's hole added 0.4 to 1.0 eV at a hydroxyl, and took 0.3 to 1.0 eV from a metal with trapped electrons, 0.2 ± 0.1 from a hydride's metal and 0.1 ± 0.2 from an O beside a vacancy. Beside a charged defect that was alone, with no free carriers, the shifts would be roughly 0.2 eV higher for each positive charge and lower for each negative one, which can be 100% of them, and that isn't added. The few drawn atoms leave the zero of the shifts with a hole unsure by about 0.04 eV, or 8% of a shift of 0.5 eV. In five defects' cells, a cutoff of 600 eV or four k-points moved r²SCAN's shifts by at most 0.01 eV, or 2% of their mean size. Between gases, such shifts were within about 5% of those of PySCF with all electrons, though each metal had only two or three gases. No larger cell was tried, and no second code has repeated a film.", "lab_check": "Against hydroxyls' measured O 1s shifts in eight crystalline hydroxides and oxyhydroxides, r²SCAN's were 14% (0.16 eV) off on average, mostly too small, which passes our bar of 25%. LAK's and HSE06's were 12% off. In amorphous InGaZnO₄, ZnGa₂O₄ and ZnAl₂O₄, seven separations of O 1s from a metal's line, less the same in that metal's own oxide, were 92% (0.23 eV) off in r²SCAN, which misses that bar, though the sources themselves scatter by 0.1 to 0.3 eV. The shifts of metal–metal bonds in GaSe and InSe had the right sign and were 33% too small, but are too few for a test. No shift at a vacancy or a hydride was checked.", "series": "XPS shifts: oxygen vacancies in amorphous In–Ga oxide (In:Ga = 1:5)", "cell": {"name": "cell 6, site 141", "atoms_with_no_defect": "In12 Ga60 O108", "side_Å": 13.13, "film's_density_g/cm³": 5.5}, "charge": "0", "metals_about_the_vacant_site_in_the_perfect_film": "InGa2", "atoms_within_4_Å_of_the_defect_or_described_below,_by_their_numbers_in_this_cell,_xyz_in_Å": "the vacant site: 0.00 0.00 0.00; Ga 14: 0.95 1.07 0.05; In 2: -1.58 -0.14 0.59; O 126: 2.01 -0.16 1.27; Ga 20: 1.63 -1.91 0.74; O 152: 2.03 0.96 -1.61; O 167: -0.56 2.51 1.04; O 156: 1.46 -2.10 -1.09; O 102: -2.49 -0.39 -1.39; O 79: -1.08 2.14 -1.73; O 132: -1.42 0.34 2.66; O 80: 0.34 -2.96 1.44; O 96: 2.02 2.60 0.52; Ga 32: -0.59 1.97 2.80; O 118: -1.26 -3.12 -1.00; Ga 49: -2.18 0.99 -2.57; O 128: -2.46 -2.16 1.34; In 4: 2.79 -0.95 -2.18; Ga 19: 0.40 -3.44 -1.74; Ga 52: -2.68 -2.17 -1.79; Ga 12: -1.36 -3.58 0.82; O 112: -3.77 0.22 1.15", "about_this_form": ["The film doesn't go back once this defect is undone, so its changes include a lasting rearrangement."], "atoms": [{"line": "O 1s of atom 126", "is": "the most changed O within 4 Å", "neighbours_(and_how_many_O_each_metal_has)": "Ga at 1.87 Å (4 O), Ga at 1.90 Å (4 O), Ga at 2.03 Å (4 O)", "from_the_defect_Å": 2.38, "in_the_perfect_film": "Ga at 1.78 Å (4 O), Ga at 1.79 Å (4 O)", "moved_from_there_Å": 0.38, "initial-state_shift_in_r²SCAN_eV": 0.14, "of_which_the_change_from_the_perfect_film_eV": 1.16, "shift_with_the_hole_eV": {"r²SCAN": -0.13, "LAK": -0.15, "HSE06": -0.15}}, {"line": "Ga 2p of atom 14", "is": "a metal with a share of the trapped electrons", "neighbours": "O at 1.93, 1.98, 2.03 and 2.31 Å; nearest metal In at 2.86 Å", "from_the_defect_Å": 1.43, "in_the_perfect_film": "O at 1.84, 1.91, 1.95, 1.98 and 2.10 Å; nearest metal In at 3.05 Å", "moved_from_there_Å": 0.93, "s_electrons_gained_in_r²SCAN": 0.12, "initial-state_shift_in_r²SCAN_eV": 0.2, "of_which_the_change_from_the_perfect_film_eV": -0.01, "shift_with_the_hole_eV": {"r²SCAN": -0.52, "LAK": -0.48, "HSE06": -0.56}}, {"line": "In 3d of atom 2", "is": "a metal with a share of the trapped electrons", "neighbours": "O at 2.13, 2.20, 2.29 and 2.32 Å; nearest metal Ga at 2.86 Å", "from_the_defect_Å": 1.69, "in_the_perfect_film": "O at 2.07, 2.09, 2.11, 2.15 and 2.16 Å; nearest metal In at 3.19 Å", "moved_from_there_Å": 0.39, "s_electrons_gained_in_r²SCAN": 0.11, "initial-state_shift_in_r²SCAN_eV": 0.01, "of_which_the_change_from_the_perfect_film_eV": 0.12, "shift_with_the_hole_eV": {"r²SCAN": -0.66, "LAK": -0.66, "HSE06": -0.73}}], "other_atoms_within_4_Å": {"columns": "the atom (and its neighbours), its distance from the defect in Å, its initial-state shift in r²SCAN, and the change in that from the perfect film, in eV", "rows": ["Ga 20 (4 O) 2.61 0.11 0.44", "O 152 (InGa2) 2.76 -0.10 0.10", "O 167 (Ga3) 2.78 -0.45 -0.65", "O 156 (InGa2) 2.78 0.58 0.44", "O 102 (InGa2) 2.88 -0.07 -0.30", "O 79 (Ga2, was Ga3) 2.95 -0.67 -1.06", "O 132 (InGa2) 3.04 -0.34 -0.25", "O 80 (Ga3) 3.31 0.27 0.35", "O 96 (InGa2) 3.33 -0.15 0.03", "Ga 32 (4 O) 3.47 -0.44 -0.27", "O 118 (Ga3) 3.51 0.30 -0.01", "Ga 49 (4 O) 3.51 -0.32 -0.45", "O 128 (In2Ga2) 3.54 -0.37 -0.24", "In 4 (5 O) 3.67 -0.03 -0.35", "Ga 19 (4 O) 3.87 0.16 0.06", "Ga 52 (4 O) 3.89 -0.27 -0.07", "Ga 12 (5 O) 3.92 0.01 -0.01", "O 112 (In2Ga) 3.95 -0.25 -0.24"]}, "initial-state_shifts_in_r²SCAN_of_the_cell's_107_O": {"mean_change_from_the_perfect_film_of_the_12_within_4_Å_eV": -0.06, "greatest_eV": {"here": 0.96, "at_the_same_sites_in_the_perfect_film": 0.89}, "number_over_+0.8_eV": {"here": 3, "at_the_same_sites_in_the_perfect_film": 1}}, "mean_seconds_for_one_hole_on_16_vCPUs,_with_the_last_two_starting_from_r²SCAN's_orbitals": {"the start in PBEsol": 255, "r²SCAN": 356, "LAK": 503, "HSE06": 2381}, "run_times": ["r²SCAN ground state, with core levels and field gradients, in VASP, 2 runs (179 to 180 atoms): 706 to 748 s each on 16 vCPUs (Intel Xeon).", "single points with a core hole in r²SCAN, then LAK, then HSE06, in VASP, 3 runs (179 atoms): 3,275 to 3,889 s each on 16 vCPUs (AMD EPYC).", "LAK ground state, with core levels and field gradients, in VASP (179 atoms): 857 s on 16 vCPUs (AMD EPYC).", "HSE06 ground state, with core levels and field gradients, in VASP (179 atoms): 4,204 s on 16 vCPUs (AMD EPYC)."]}